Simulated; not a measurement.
{"what": "The passage of one Pt atom through monolayer h-BN with a six-atom hole (one ring) whose 6 rim atoms each carry one H.", "series": ["Metals through monolayer h-BN with a six-atom hole (one ring) whose 6 rim atoms each carry one H (the metal changes)", "Pt through openings in monolayer h-BN (the opening changes)", "Pt through sheets with a six-atom hole (one ring) whose 6 rim atoms each carry one H (the sheet changes)"], "method": "Plane-wave PAW DFT in our DFT code, with a smooth cutoff about 570 eV, Gaussian smearing of 0.01 eV, a dipole correction and a search for lower electronic states at each minimum and top. Structures, and every value that names no other method, are from r²SCAN+rVV10 on Γ alone, at its own lattice constant. The values of HSE06+rVV10, rev-vdW-DF2, RPBE are single points at those structures, and not their own minima or saddles. HSE06's rVV10 has our DFT code's own fitted damping. RPBE has no dispersion. The periodic cell is neutral, with one guest, and the sheet free-standing, with no substrate, metal film or field. Energies are static, with no zero-point or thermal terms, and with collinear spin and no spin–orbit coupling.", "search": "The learned potential PET-MAD-S 1.6 proposed the structures: it dropped the atom on up to ten spots of each face (or of one, where they're alike) and put it at 16 random places in the sheet, all within 3.5 Å of the defect's middle, and relaxed 4 ways through, of which 1 had its minima relaxed in DFT. The minima and tops given here were then relaxed in r²SCAN+rVV10, with every atom free and the cell fixed, the tops by a climbing elastic band. The atom was also dropped into the widest channel in r²SCAN+rVV10 itself. The path is the lowest over all those hops, which may be joined through copies by symmetry. Hops that looked far lower than the highest weren't climbed. No path was tried on which the atom stays behind in place of one of the sheet's, so a lower route may exist.", "lab_check": "The barriers are unchecked, as we found no measured one for a metal's passage through a known opening. Against related measurements, mostly on supported sheets or bulk crystals, r²SCAN+rVV10 missed two of our marks. Taking a top under the free atom's energy plus 0.3 eV as passable, it gave 4 of 5 reported outcomes (3 of them inferred with DFT's help), but not the only one that was blocked, Au at bilayer silica. For K on graphene it gave a binding 46% (0.46 eV) stronger, and a height just over 7% lower, than those on graphite, against marks of 25% and 7%. It met our marks on 6 bond lengths in graphene's holes (1.2% off on average; 4 are EXAFS fits of N-doped carbon powders) and on adatoms' sites and magnetism (5 of 6 right, but not Co's site).", "known_errors": "The search can miss a lower path or minimum. A second one, with other random starts and twice the effort, moved 5 of 58 random cases' barriers by over 0.1 eV: one down by 0.4 eV (53%), and four up by 8 to 14%. Another learned potential led DFT to a barrier over 0.1 eV lower in 2 of 27 (by 4 to 5%), and to such a deeper minimum in 1 of 28 (by 7% of its binding). Cells about twice as large moved 10 barriers by 0.05 eV on average (1.5% of their mean, but 45% of the smallest), and their binding energies by up to 7%, though the cases that depend most on the k-mesh weren't among them. In 4 cases VASP, on the same structures, differed by up to 0.02 eV in the barrier (at most 8%) and up to 0.13 eV in the binding energy (29% of that one).", "definitions": "A minimum counts if the guest has pulled none of the sheet's atoms from its place and lies within 4.3 Å of the defect's axis, or else only where no other was found. A landing is the lowest such one that an atom dropped from that side relaxed into, which can lie within the sheet, or at which the proposed paths stopped at over 0.5 Å from the middle on that side, if the way from there has the same top. A barrier is the path's top over that landing, so it leaves out the energy to get away again afterwards. The binding energy is the free atom's and the empty sheet's, less that of the deepest minimum that counts, which needn't lie on the path. A height is over the sheet's middle plane, as that lies about the atom. The solid metal is fcc Pt.", "empty_sheet": {"cell": "B33N33H6", "unstrained_lattice_constant_A": 2.499, "faces_are_alike": true, "widest_straight_channel_radius_to_the_nuclei_A": 1.73, "buckling_A": 0.03, "cell_moment_muB": {"r²SCAN+rVV10": 0.0, "HSE06+rVV10": 0.0, "rev-vdW-DF2": 0.0, "RPBE": 0.0}, "highest_filled_and_lowest_empty_level_from_the_upper_vacuum_eV": {"r²SCAN+rVV10": [-6.09, -1.19], "HSE06+rVV10": [-6.64, -1.07]}, "about": "This is the lowest form that was found from starts near the plain cut. One whose atoms have hopped to other sites could be lower.", "largest_move_as_the_opening_relaxed_A": 0.18}, "free_atom_moment_muB": {"r²SCAN+rVV10": 2.0, "HSE06+rVV10": 2.0, "rev-vdW-DF2": 2.0, "RPBE": 2.0}, "outcome": "A trap lies on the path, out of which the atom has to climb about 2.4 eV in r²SCAN+rVV10, more than the barrier from above. The highest hop stays outside the sheet, on one face, so the crossing itself is easier than the barrier.", "energies": {"barrier_from_above_eV": {"r²SCAN+rVV10": 0.57, "HSE06+rVV10": 0.61, "rev-vdW-DF2": 0.56, "RPBE": 0.55}, "binding_energy_eV": {"r²SCAN+rVV10": 1.89, "HSE06+rVV10": 1.72, "rev-vdW-DF2": 1.98, "RPBE": 1.31}, "top_over_the_free_atom_eV": {"r²SCAN+rVV10": -1.33, "HSE06+rVV10": -1.1, "rev-vdW-DF2": -1.42, "RPBE": -0.75}, "deepest_minimum_over_the_solid_metal_eV": {"r²SCAN+rVV10": 4.22}, "top_over_the_solid_metal_eV": {"r²SCAN+rVV10": 4.78}, "deepest_minimum_over_an_adatom_on_the_perfect_sheet_eV": {"r²SCAN+rVV10": -0.19, "HSE06+rVV10": -0.16, "rev-vdW-DF2": -0.2, "RPBE": -0.28}, "top_over_an_adatom_on_the_perfect_sheet_eV": {"r²SCAN+rVV10": 0.38, "HSE06+rVV10": 0.45, "rev-vdW-DF2": 0.36, "RPBE": 0.27}}, "agreement": {"barrier_from_above": "The 4 functionals span 0.06 eV (11% of r²SCAN+rVV10's value), and agree on the sign.", "binding_energy": "The 4 functionals span 0.67 eV (35% of r²SCAN+rVV10's value), and agree on the sign.", "top_over_the_free_atom": "The 4 functionals span 0.67 eV (50% of r²SCAN+rVV10's value), and agree on the sign."}, "landing_from_above": {"height_A": 2.02, "nearest_neighbours_A": {"N": [2.0], "B": [2.22]}, "guest_hirshfeld_moment_muB": 0.0, "guest_bader_charge_e": -0.09, "largest_move_of_a_sheet_atom_A": 0.51, "cell_moment_muB": {"r²SCAN+rVV10": 0.0, "HSE06+rVV10": 0.0, "rev-vdW-DF2": 0.0, "RPBE": 0.0}, "highest_filled_and_lowest_empty_level_from_the_upper_vacuum_eV": {"r²SCAN+rVV10": [-5.38, -3.34], "HSE06+rVV10": [-5.84, -2.95]}}, "top_of_the_path": {"height_A": 1.68, "nearest_neighbours_A": {"N": [2.23], "B": [2.31, 2.31]}, "guest_hirshfeld_moment_muB": 0.03, "guest_bader_charge_e": -0.07, "largest_move_of_a_sheet_atom_A": 0.95, "cell_moment_muB": {"r²SCAN+rVV10": 0.0, "HSE06+rVV10": 0.0, "rev-vdW-DF2": 0.0, "RPBE": 0.0}, "highest_filled_and_lowest_empty_level_from_the_upper_vacuum_eV": {"r²SCAN+rVV10": [-4.97, -3.75], "HSE06+rVV10": [-5.27, -3.32]}, "energy_of_bending_the_sheet_alone_eV": 0.58}, "lower_minimum_with_an_atom_of_the_sheet_out_of_its_place": {"under_the_deepest_that_counts_eV": 1.88, "height_A": 0.92, "from_the_axis_A": 1.25, "nearest_neighbours_A": {"H": [1.54], "B": [1.99]}, "sheet_bonds_opened": ["B–H from 1.20 to 2.56 Å"]}, "path": {"about": "From above to below, in r²SCAN+rVV10. Energies count from the landing from above, and the images' include the smearing's entropy.", "steps": [{"minimum_eV": 0.0, "height_A": 2.02, "nearest_neighbours_A": {"N": [2.0], "B": [2.22]}}, {"hop": "climbed", "top_eV": 0.57, "images_height_A": [2.02, 1.96, 1.68, 1.89, 1.96], "images_eV": [0.0, 0.04, 0.57, 0.12, 0.09], "images_cell_moment_muB": [0.0, 0.0, 0.0, 0.0, 0.0]}, {"minimum_eV": 0.09, "height_A": 1.96, "nearest_neighbours_A": {"N": [1.98], "B": [2.39, 2.39]}}, {"hop": "climbed", "top_eV": 0.57, "images_height_A": [1.96, 1.77, 0.57, -0.45, -0.36, 0.92, 1.66, 1.51, 0.92], "images_eV": [0.09, 0.29, 0.58, -1.11, -1.48, -0.84, -1.04, -1.3, -1.88], "images_cell_moment_muB": [0, 0, 0, 0, 0, 0, 0, 0, 0], "its_dips_relaxed": [{"minimum_eV": -1.5, "height_A": -0.46, "nearest_neighbours_A": {"H": [1.54], "B": [2.01], "N": [2.27]}}]}, {"minimum_eV": -1.88, "height_A": 0.92, "nearest_neighbours_A": {"H": [1.54], "B": [1.99]}}, {"hop": "climbed", "top_eV": 0.57, "images_height_A": [0.92, 1.29, 0.39, -0.9, 0.1, 0.64, -0.57, -1.72, -1.96], "images_eV": [-1.88, -1.33, -1.49, -0.84, -1.3, -1.4, 0.58, 0.36, 0.09], "images_cell_moment_muB": [0, 0, 0, 0, 0, 0, 0, 0, 0], "its_dips_relaxed": [{"minimum_eV": -1.5, "height_A": 0.46, "nearest_neighbours_A": {"H": [1.54], "B": [2.01], "N": [2.27]}}, {"minimum_eV": -1.5, "height_A": 0.47, "nearest_neighbours_A": {"H": [1.54], "B": [2.01], "N": [2.27]}}]}, {"minimum_eV": 0.09, "height_A": -1.96, "nearest_neighbours_A": {"N": [1.98], "B": [2.39, 2.39]}}, {"hop": "a copy of another by symmetry", "top_eV": 0.57, "images_height_A": [-1.96, -1.89, -1.68, -1.96, -2.02], "images_eV": [0.09, 0.12, 0.57, 0.04, 0.0], "images_cell_moment_muB": [0.0, 0.0, 0.0, 0.0, 0.0]}, {"minimum_eV": 0.0, "height_A": -2.02, "nearest_neighbours_A": {"N": [2.0], "B": [2.22]}}], "crosses_this_far_from_the_axis_A": 1.0}, "structures": {"about": "Cartesian positions in Å, from r²SCAN+rVV10, of the guest and of 24 of the sheet's atoms about its way.", "cell": [[14.996, 0.0, 0.0], [-7.498, 12.987, 0.0], [0.0, 0.0, 14.0]], "empty": ["B -1.25 3.62 0.00", "N 0.00 2.95 0.00", "N -1.25 5.06 0.00", "N 2.56 -1.48 0.01", "B 2.53 1.46 0.01", "N 3.75 0.73 0.01", "B 1.25 3.62 0.00", "N 2.51 2.89 0.01", "N 1.25 5.06 0.00", "B -5.01 1.45 0.00", "N -3.75 0.73 -0.01", "B -2.51 -2.89 -0.01", "B -3.76 -0.72 -0.01", "N -2.56 -1.48 -0.02", "B -2.53 1.46 -0.01", "B -3.76 3.61 0.00", "N -2.51 2.89 0.00", "B 0.00 -2.92 0.00", "H 0.00 -1.73 -0.01", "H -1.69 -0.97 -0.02", "H -1.50 0.86 -0.01", "H 0.00 1.95 0.01", "H 1.50 0.86 0.01", "H 1.69 -0.97 0.02"], "landing_from_above": ["Pt -2.48 2.76 2.27", "B -1.22 3.64 0.15", "N 0.01 2.95 -0.02", "N -1.25 5.07 0.05", "N 2.55 -1.48 -0.16", "B 2.53 1.46 -0.19", "N 3.76 0.73 -0.17", "B 1.26 3.62 -0.09", "N 2.51 2.89 -0.15", "N 1.25 5.06 -0.07", "B -5.00 1.44 0.15", "N -3.77 0.71 0.28", "B -2.51 -2.89 0.09", "B -3.77 -0.73 0.20", "N -2.56 -1.48 0.22", "B -2.53 1.42 0.50", "B -3.78 3.63 0.21", "N -2.50 2.90 0.28", "B 0.00 -2.92 -0.01", "H 0.00 -1.72 0.00", "H -1.70 -0.98 0.28", "H -1.48 0.84 0.46", "H -0.01 1.94 0.02", "H 1.50 0.87 -0.24", "H 1.68 -0.97 -0.18"], "top_of_the_path": ["Pt -1.11 2.07 1.40", "B -1.29 3.63 -0.30", "N 0.00 2.92 -0.35", "N -1.26 5.06 -0.15", "N 2.56 -1.47 0.14", "B 2.53 1.45 -0.10", "N 3.76 0.73 0.01", "B 1.26 3.61 -0.13", "N 2.51 2.88 -0.10", "N 1.25 5.04 -0.01", "B -4.99 1.44 -0.05", "N -3.74 0.73 -0.07", "B -2.50 -2.88 0.17", "B -3.75 -0.71 0.05", "N -2.55 -1.47 0.14", "B -2.49 1.44 -0.35", "B -3.77 3.62 -0.24", "N -2.54 2.91 -0.47", "B 0.00 -2.92 0.22", "H 0.00 -1.73 0.29", "H -1.68 -0.96 0.13", "H -1.63 0.84 -0.95", "H 0.04 2.02 -0.81", "H 1.50 0.86 -0.19", "H 1.69 -0.97 0.16"]}, "run_times": ["relaxation with r²SCAN+rVV10 in our DFT code (2 atoms): 4 s on 8 vCPUs (AMD EPYC).", "starting structures, relaxed by the learned potential PET-MAD-S 1.6 (72 atoms): 82 s on 4 vCPUs (AMD EPYC).", "r²SCAN+rVV10 relaxations in our DFT code, with searches for lower electronic states, 13 runs (72 to 73 atoms): 33 to 470 s each on 16 vCPUs (AMD EPYC, Intel Xeon).", "a search for resting places and paths, by the learned potential PET-MAD-S 1.6 (73 atoms): 2,868 s on 8 vCPUs (AMD EPYC).", "r²SCAN+rVV10 climbing elastic band in our DFT code, with a search for lower electronic states at its top, 4 runs (73 atoms): 435 to 930 s each on 16 vCPUs (AMD EPYC).", "single points in our DFT code, with searches for lower electronic states, by r²SCAN+rVV10, rev-vdW-DF2, RPBE, 4 runs (1 to 73 atoms): 97 to 292 s each on 16 vCPUs (AMD EPYC).", "HSE06+rVV10 single point in our DFT code, started from r²SCAN+rVV10's, with searches for lower electronic states, 4 runs (1 to 73 atoms): 23 to 45 s each on one H200.", "single points in our DFT code, with searches for lower electronic states, by r²SCAN+rVV10 (72 atoms): 23 s on 16 vCPUs (AMD EPYC).", "r²SCAN+rVV10 relaxation of the solid metal in our DFT code (1 atoms): 10 s on 8 vCPUs (AMD EPYC)."]}